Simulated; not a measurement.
{"formula": "Rb3Y3NpO8", "space_group": "R-3m", "property": "electric field gradients and quadrupole couplings", "method": {"name": "r²SCAN+U (U = 1 eV on Np)", "program": "dft", "known_error": "In our tests on 74 crystals, none a known magnet or with a U, 83 quadrupole couplings lay typically 10% from the measured ones, but small ones can be far off, and in four salts with nearly degenerate d orbitals Fe's Mössbauer splittings were mostly 1.6 to 3 times too large."}, "notes": ["The gradients are for atoms at rest. Vzz is the tensor's principal value of largest size. A coupling is the size of eQVzz/h, for the isotope's tabulated quadrupole moment Q (Stone, IAEA, INDC(NDS)-0833, 2021). A site's number counts its element's sites in the structure's order.", "Spin–orbit coupling is left out, which can move the gradients at and beside Np. In our tests it moved some heavy elements' by next to nothing, and Bi's in Bi₂Se₃ by over half.", "The gradients are those of the magnetic state, whose order, uneven filling of the orbitals or slight distortion can give a site a gradient or an asymmetry that the structure's symmetry forbids. Where it makes a site's atoms differ, the largest is given. An NQR line leaves out the hyperfine field of that order, which would split it.", "The remaining notes are on the crystal's structure and ground state.", "The ground state's moments on neptunium are the spins alone, without the orbital moments that spin–orbit coupling brings. The real moments on neptunium, and their order, may be quite different, or they may vanish.", "With spin–orbit coupling a gap in r²SCAN+U is usually too narrow, so it needn't be nearer the real one than the gap without.", "r²SCAN+U can choose the wrong magnetic order, or give one to a crystal that really has none."], "caution": "The crystal's structure or ground state is in some doubt; see the notes after the results.", "structure": {"cell": {"a": 6.969, "c": 19.771}, "sites": [["Rb", "9d", 0.5, 0, 0.5], ["Y", "9e", 0.5, 0, 0], ["Np", "3a", 0, 0, 0], ["O", "6c", 0, 0, 0.2766], ["O", "18h", 0.163, 0.837, 0.0557]], "relaxed_in": "r²SCAN+U (U = 1 eV on Np)", "starting_structure": "a calculated one from the Alexandria database"}, "values": {"sites": {"Rb": {"Vzz_1e21_V_per_m2": -10.3, "asymmetry": 0.53, "Vzz_axis": "along c", "isotope": "87Rb", "quadrupole_coupling_size_MHz": 33.2, "highest_NQR_line_MHz": 17.4}, "Y": {"Vzz_1e21_V_per_m2": 9.92, "asymmetry": 0.05}, "Np": {"Vzz_1e21_V_per_m2": null}, "O1": {"Vzz_1e21_V_per_m2": 0.36, "asymmetry": 0.0, "isotope": "17O", "quadrupole_coupling_size_MHz": 0.225, "highest_NQR_line_MHz": 0.067}, "O2": {"Vzz_1e21_V_per_m2": 0.25, "asymmetry": 0.66, "isotope": "17O", "quadrupole_coupling_size_MHz": 0.155, "highest_NQR_line_MHz": 0.044}}}, "ground_state": {"method": "r²SCAN+U", "program": "dft", "energy_above_hull_meV_per_atom": 25, "magnetic_order": "ferromagnetic", "kind_of_order_is_decided_in_this_method": false}, "notes_on_the_results": {"notes": ["In 10²¹ V/m², Vzz comes out as +60.5 (asymmetry 0.00) at Np. That isn't given as a value, since the f shell may be partly filled, and this calculation can't be relied on for which of its orbitals are filled.", "The remaining notes are on the crystal's structure and ground state.", "The magnetic order is undecided, since the lowest states are too close to rank with confidence.", "The gap depends on the order: in r²SCAN+U and on the same k-points, another state, with opposed spins and no net moment, has a gap that is 0.14 eV wider.", "The electrons with a U may settle in several states, and this is the lowest that a search found in this cell."]}, "run_times": {"this_property": ["r²SCAN+U single point with electric field gradients (15 atoms, 200 k-points, spin-polarised): 24 s on 16 vCPUs (Intel Xeon)."]}}